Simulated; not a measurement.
{"formula": "ZnSiP2", "space_group": "I-42d", "property": "point defect", "of": {"defect": "Li on Zn's site"}, "method": {"name": "HSE06 supercell at one k-point, with the atoms held where r²SCAN left them after a search in PBEsol, and corrected for its size", "program": "VASP 6.6.1, with our DFT code for the band gap and the permittivities, and pydefect 0.10.1 for the correction", "known_error": "Only two deep acceptors' levels were checked, which were 0.06 and 0.13 eV deeper than measured."}, "notes": ["Charges from +1 to −1 were calculated, in a supercell of 48 atoms whose images lie 10.0 Å apart. There, at one mean-value k-point, away from Γ, VASP relaxed six defect structures with PBEsol, and then, with r²SCAN, the best at each charge that the defect held. A relaxation stops, often at its first step in the second functional, once it is predicted to gain under 4 meV more in the first or 8 meV in the second, and that gain is counted. One that runs out of steps may have up to 50 meV left. The size correction (after Kumagai and Oba) uses a static permittivity of 11.2 to 11.3 by axis.", "Only the nearest neighbours are listed, so longer bonds may be left out.", "A shallow level's depth isn't the hybrid's own, since the model takes its mass and permittivity from the study in r²SCAN.", "The remaining notes are on the crystal's structure and ground state.", "The gap in r²SCAN is typically 20 to 30% too narrow, by our tests."], "caution": "Some of these results are doubtful; see the notes after them.", "values": {"host_band_gap_eV": 1.99, "stable_charges": [0, -1], "transition_levels": [{"charges": "0/-1", "above_valence_band_eV": 0.04, "below_conduction_band_eV": 1.94, "kind": "shallow acceptor"}]}, "structure": {"cell": {"a": 5.378, "c": 10.466}, "sites": [["Zn", "4a", 0, 0, 0], ["Si", "4b", 0, 0, 0.5], ["P", "8d", 0.2668, 0.25, 0.125]], "relaxed_in": "r²SCAN", "starting_structure": "a calculated one from the Open Quantum Materials Database"}, "ground_state": {"method": "r²SCAN", "program": "our DFT code", "energy_above_hull_meV_per_atom": 0, "magnetic_order": "none"}, "notes_on_the_results": {"notes": ["VASP then ran HSE06 on two of the defect's structures and on the perfect cell, with the atoms held. Those are the states that were stable in r²SCAN or might become so, and the hybrid hasn't tested any other charge. The valence-band top is the perfect cell's highest level, moved by r²SCAN's step from its k-point to the true top, and the gap of 2.0 eV is HSE06's by our DFT code.", "As the Fermi level rises through the gap, the defect's charge goes from 0 to −1. (0/−1) is shallow: no deeper state of its hole was found, and a hydrogen-like model with a calculated band mass of 0.42 free-electron masses binds it by roughly 0.045 eV. No positive state was found to be stable in the gap.", "Counting from the valence-band top, the study from r²SCAN's energies, in the same gap, has (0/−1) shallow, about 0.045 eV from the valence-band top by a hydrogen-like model.", "At a charge of −1, it has 4 P at 2.38 Å, where Zn had 4 P at 2.36 Å.", "In HSE06 some of the charge is in a band at a charge of 0, so that state is left out.", "These further numbers aren't settled. A state at a charge of 0 isn't counted, since some of the charge is in a band. If it is counted, then by HSE06's own states, at 0 and −1, (0/−1) lies 0.10 eV above the valence-band top. The energy of so spread a hole depends on the cell. At its one k-point, the perfect crystal's highest filled level lies 0.28 eV below the valence-band top, and the hole gains up to 0.14 eV by exchange with itself."]}, "run_times": {"this_property": ["Our DFT code, r²SCAN single point (8 atoms, 75 k-points): 4 s on 4 vCPUs (AMD EPYC).", "Our DFT code, HSE06 single point with band energies (8 atoms, 75 k-points, bands at 2 k-points): 25 s on 16 vCPUs (AMD EPYC).", "Our DFT code, r²SCAN single point with band energies (8 atoms, 147 k-points, bands at 4 k-points): 4 s on 4 vCPUs (AMD EPYC).", "Our DFT code, r²SCAN DFPT Γ-point phonons, permittivity and Born charges with their ground state (8 atoms, 5×5×5 k-mesh, further k-points of its own for the field's response): 18 s on 16 vCPUs (AMD EPYC).", "pydefect, finite-size charge corrections, 6 runs: 2 to 3 s each on 4 vCPUs (AMD EPYC), summing to 14 s.", "Its runs, timed or not, include those on the perfect crystal, and the semilocal search for the defect's structures."]}}